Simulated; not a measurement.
{"material": "amorphous Ge₂₆P₁₄Si₇Te₅₃", "nominal_atomic_percent": {"Ge": 26.0, "P": 14.0, "Si": 7.0, "Te": 53.0}, "how_its_cells_were_made": "A learned potential (a NEP) cooled 6 melts of about 100 atoms (starting temperature 1200 K) at 0.7 K/ps, under 0.3 GPa, and another, PET-MAD, annealed them. VASP, in r²SCAN+rVV10 without spin, then relaxed each glass's atoms and volume at 0 K. The melts were cooled under a load, which was chosen to bring six trial glasses near their measured densities. So fast a quench leaves more disorder than a real glass has, and the composition may really crystallise or unmix.", "cell": "Number 4 of 6. One cell's values scatter about the glass's.", "atoms_in_the_cell": {"Ge": 26, "P": 14, "Si": 7, "Te": 53}, "structure": {"method": "A learned potential's quench, last relaxed in r²SCAN+rVV10 by our DFT code.", "cubic_cell_side_angstrom": 14.546, "positions_angstrom": {"Ge": [[7.23, 7.56, 12.8], [6.39, 11.27, 13.69], [2.64, 12.38, 1.02], [11.44, 3.24, 14.17], [3.66, 5.08, 0.27], [5.05, 0.65, 0.0], [12.72, 8.85, 10.66], [3.57, 3.1, 11.73], [5.6, 13.88, 5.07], [8.64, 1.07, 0.91], [6.02, 3.3, 6.65], [0.47, 4.73, 5.83], [6.88, 3.59, 12.78], [9.08, 0.41, 6.73], [0.33, 7.95, 9.9], [11.03, 4.53, 8.65], [11.83, 7.17, 2.48], [13.18, 2.02, 6.82], [14.4, 7.26, 13.6], [12.09, 0.36, 10.15], [11.86, 1.32, 2.89], [2.75, 9.4, 13.22], [0.05, 4.64, 1.5], [1.51, 0.48, 9.74], [8.9, 13.37, 11.86], [9.46, 13.14, 3.81]], "P": [[6.87, 8.13, 5.47], [10.2, 7.22, 6.93], [0.54, 11.01, 7.04], [14.13, 11.62, 5.09], [9.02, 10.64, 7.08], [0.63, 8.77, 4.13], [5.49, 11.02, 7.83], [4.74, 9.7, 0.04], [13.2, 9.49, 4.83], [9.72, 10.36, 9.14], [7.29, 8.17, 9.3], [4.25, 10.99, 6.01], [1.28, 10.91, 3.81], [10.31, 9.24, 5.95]], "Si": [[8.71, 8.93, 4.4], [7.06, 6.11, 8.43], [2.46, 12.21, 6.86], [9.54, 8.12, 8.96], [7.1, 9.44, 7.34], [1.23, 9.0, 6.3], [8.08, 6.47, 6.38]], "Te": [[13.09, 13.36, 11.98], [0.62, 0.62, 12.22], [4.12, 10.55, 2.27], [10.39, 11.4, 12.8], [8.57, 9.7, 14.2], [13.87, 14.36, 8.17], [1.86, 10.07, 9.88], [12.14, 2.94, 10.69], [11.13, 13.26, 5.77], [2.85, 2.71, 9.24], [10.72, 13.69, 1.59], [0.25, 11.58, 1.63], [9.28, 1.31, 12.79], [7.24, 2.05, 8.64], [4.83, 5.36, 12.05], [8.61, 5.46, 13.72], [9.19, 7.09, 2.7], [3.18, 13.08, 9.16], [3.07, 0.3, 1.65], [7.83, 0.69, 4.18], [6.64, 12.16, 11.24], [13.99, 3.99, 8.31], [14.36, 7.26, 7.41], [7.76, 11.14, 3.54], [12.09, 9.8, 2.58], [3.67, 8.58, 6.55], [12.14, 6.13, 14.49], [6.72, 13.27, 0.8], [10.7, 2.71, 6.5], [13.46, 1.83, 0.74], [0.07, 2.28, 4.67], [0.74, 5.94, 11.49], [6.08, 7.71, 0.73], [1.82, 13.99, 5.28], [6.08, 2.89, 0.83], [4.77, 5.26, 7.94], [1.83, 3.36, 13.65], [4.9, 0.87, 11.93], [12.19, 10.6, 8.82], [13.42, 9.64, 13.09], [4.18, 9.04, 10.95], [10.74, 7.12, 10.95], [2.41, 3.69, 2.67], [10.07, 3.26, 1.96], [1.56, 7.06, 0.99], [9.89, 13.75, 9.42], [4.25, 1.6, 5.72], [2.77, 5.49, 4.7], [13.08, 5.1, 3.84], [8.28, 4.41, 9.9], [7.78, 4.4, 4.99], [3.03, 12.09, 13.05], [6.77, 13.23, 7.53]]}}, "density": {"method": "The volume that VASP's r²SCAN+rVV10 gave after the learned potential's quench.", "known_error": "It was about 4% under the measured density in 32 chalcogenide glasses and films.", "g_per_cm3": 5.01}, "thermal_conductivity": {"method": "Calculated by the harmonic theory of Allen and Feldman, in r²SCAN+rVV10 without spin, by our plane-wave PAW DFT code. That relaxed the cell's atoms again at its volume, to 0.003 eV/Å, and found its force constants by perturbation theory, at 300 eV and Γ. They were interpolated to 4×4×4 wavevectors. The long-ranged forces of the Born charges are left out in this cell, where the filled and empty levels at that k-point, which may be a defect's, lie within 0.5 eV, and the levels there are smeared by 0.05 eV. A mode's diffusivity sums its couplings to the others by the heat flux, and we gave that sum's delta function a Gaussian's standard deviation of 0.38 meV, which is four spacings of the lower half of the modes. The modes have Bose–Einstein statistics, and the structure is frozen at every temperature. Anharmonicity, the long free paths of sound waves, any electrons' heat and a film's interfaces are left out.", "known_error": "It usually reads low, and it failed its check on changes. For about 35 chalcogenide glasses and films at room temperature, it gave a median of about 0.75 of the measured value, and 0.6 to 1.15 for eight in ten. Most bulk selenides read about 0.7, as did Ge₂Sb₂Te₅, the best-measured film, while one laboratory's films and two Te-rich glasses mostly read high. It followed the changes among bulk Ge–Ga–Se glasses, but among like tellurides it did worse than assuming none. Other temperatures are unchecked, and many such glasses soften or crystallise below 600 K.", "at_300_k_w_per_m_k": 0.136, "along_x_y_and_z_at_300_k_w_per_m_k": [0.147, 0.144, 0.118], "by_temperature_w_per_m_k": {"100 K": 0.128, "150 K": 0.133, "200 K": 0.135, "250 K": 0.136, "300 K": 0.136, "400 K": 0.137, "500 K": 0.137, "600 K": 0.137}}, "run_times": ["r²SCAN+rVV10 relaxation, perturbation theory and Allen–Feldman sums in our DFT code (100 atoms): 906 s on 16 vCPUs (AMD EPYC)."]}